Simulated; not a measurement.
{"formula": "ScNiPdGa", "space_group": "F-43m", "property": "optical response and colour of a metal", "method": {"name": "r²SCAN", "program": "dft", "known_error": "In our tests on 21 metals, its reflectance near 633 nm missed the measured one by 4 percentage points in the median, but by 19 to 28 in copper, TiN and AuAl₂, and in an earlier test by 38 in VN."}, "notes": ["The spectrum is that of independent particles, without local fields or spin–orbit coupling. The free electrons' damping isn't calculated, but taken as 0.1 eV. The transitions between bands are smeared by 0.1 eV, and their lifetimes, which would smooth peaks and dips, are left out.", "A reflectance is a flat surface's at normal incidence, and the colour is that of its mirror reflection in daylight. They and ε are means over polarisations. The film is free-standing and has that mean ε, and the sunlight is AM1.5G. The sphere is far smaller than the wavelength, and a value for a range is a mean over photon energy.", "The lowest plasmon is taken as the first energy at which ε₁ rises through zero with an ε₂ under 2, or under 5 if that zero is sharp. The strongest peak of energy loss can lie far higher. Over 8 eV ε₁ often grazes zero, so the plasmon can be many eV wide, and another zero could have counted. Its energy hasn't been tested against measurement."], "values": {"unscreened_plasma_energy_of_free_electrons_eV": 5.61, "lowest_plasmon_eV": 14.05, "interband_onset_eV": null, "reflectance_percent": {"450 nm": 40, "550 nm": 43, "633 nm": 51, "650 nm": 53}, "permittivity_at_633_nm": {"ε1": -3.3, "ε2": 11}, "interband_ε2": {"0.5 eV": 32, "0.75 eV": 22, "1 eV": 22, "1.25 eV": 31, "1.5 eV": 16, "2 eV": 10, "3 eV": 10, "5 eV": 9.1}, "plasmonic_quality_−ε1/ε2_at_633_nm": 0.29, "colour_CIELAB": {"L*": 72, "a*": 4, "b*": 4, "C*": 6}, "sunlight_absorbed_by_an_opaque_piece_percent": 41, "daylight_through_a_10_nm_film_percent": 39, "absorption_of_a_small_sphere_in_water_um2_per_um3": {"400 to 700 nm": 21, "700 to 1350 nm": 6.4}, "mean_interband_ε2_from_800_to_2500_nm": 23}, "structure": {"cell": {"a": 6.179}, "sites": [["Sc", "4a", 0, 0, 0], ["Ni", "4c", 0.25, 0.25, 0.25], ["Pd", "4d", 0.75, 0.75, 0.75], ["Ga", "4b", 0.5, 0.5, 0.5]], "relaxed_in": "r²SCAN", "starting_structure": "a calculated one from the Open Quantum Materials Database"}, "ground_state": {"method": "r²SCAN", "program": "dft", "energy_above_hull_meV_per_atom": 49, "magnetic_order": "none"}, "notes_on_the_results": {"notes": ["The mean ε₁ first rises through zero at 2.24 eV, but with an ε₂ of 10 that is too damped to count as a plasmon. The lowest zero that is sharp, or has little loss, is the plasmon at 14.05 eV.", "Up to 8 eV, the mean ε₂ of the transitions between bands has local peaks of 32 at 1.3 eV, 13 at 4.5 eV and 9.3 at 6.2 eV. It is already over 1 at 0.3 eV, the lowest energy that is looked at, so no onset is given. A clear window, in which it stays under 1 just above the plasmon, is looked for only where the plasmon lies under 5 eV.", "The absorption of a small sphere of it in water has no strong, clear peak between 0.5 and 5 eV, but rises to 57 μm² per μm³ by 5 eV. The sphere's plasmon needs ε₁ near −3.5 and a small ε₂."]}, "run_times": {"this_property": ["r²SCAN single point with independent-particle optics (4 atoms, 1,024 k-points, 65 bands, k·p interpolation between the k-points): 29 s on 4 vCPUs (AMD EPYC)."]}}